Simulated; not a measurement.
{"formula": "KGaUCl6", "space_group": "P-31c", "property": "orbital make-up of the electronic states", "method": {"name": "r²SCAN+U (U = 1 eV on uranium), with Löwdin's projections of the states", "program": "dft", "known_error": "We haven't tested it with a U on an f shell, and without a U another choice of orbitals often changes a share by 10 to 60% of itself, and typically moves a centre by 0.1 eV, or by 0.3 for an early metal's d and 0.7 for a metal's p."}, "notes": ["The DFT code projects the states on free atoms' orbitals, made orthogonal by Löwdin's method, and our own script averages over energy, so counts and shares are approximate.", "A shell's centre is the mean energy of the middle 80% of its filled states, over all its element's atoms, and its marks are the means around their 10% and 90% points. Its count includes its share of the bonds, so a formally empty shell has one too.", "Energies are from the valence-band top, and states are counted down to −12 eV, or −17 for K 3p, Ga 4s, Ga 4p, U 6d and Cl 3p. A shell may have gaps between its marks, so its centre is a mean and needn't be a level. Weight in a distant band can pull a mark far out, and the centre too.", "The U lowers the filled states of the shell that it acts on and raises the empty ones, so these figures depend on its size.", "In reality the 5f states of U are much changed by spin–orbit coupling and by correlation, which are left out, so their figures are only a rough guide.", "The shares of the highest filled and the lowest empty state are means over any states that are degenerate with them. Those within 0.3 eV can differ, since a flatter band nearby can outweigh that state.", "The rest of the states lies in shells that aren't named, such as most elements' outer s, or in no orbital, as between the atoms. Most metals' empty p shells aren't projected on, so their neighbours' counts and shares take in part of that weight.", "The d shell of U is wide enough to take in part of the neighbours' states, so its weight in the filled states can be too high.", "The remaining notes are on the crystal's structure and ground state.", "The ground state's moments on uranium are the spins alone, without the orbital moments that spin–orbit coupling brings. The real moments on uranium, and their order, may be quite different, or they may vanish.", "In our tests on UO₂, CeO₂ and CeF₃, the gap in r²SCAN+U was about 1 to 3 eV too narrow (against the measured gaps in Chen and Kaltsoyannis, J. Phys. Chem. C 126, 11426, 2022; Lukens et al., Chemical Science, 2023; and Itoh et al., Journal of Luminescence, 2009).", "With spin–orbit coupling a gap in r²SCAN+U is usually too narrow, so it needn't be nearer the real one than the gap without.", "r²SCAN+U can choose the wrong magnetic order, or give one to a crystal that really has none."], "caution": "The crystal's structure or ground state is in some doubt; see the notes after the results.", "structure": {"cell": {"a": 7.425, "c": 12.717}, "sites": [["K", "2b", 0, 0, 0], ["Ga", "2c", "1/3", "2/3", 0.25], ["U", "2d", "2/3", "1/3", 0.25], ["Cl", "12i", 0.0359, 0.3801, 0.6316]], "relaxed_in": "r²SCAN+U (U = 1 eV on uranium)", "starting_structure": "a calculated one from the Alexandria database"}, "values": {"filled_shells": {"K 3p": {"electrons_per_atom": 6.0, "centre_eV": -12.72, "lower_mark_eV": -12.8, "upper_mark_eV": -12.7}, "Ga 4s": {"electrons_per_atom": 2.0, "centre_eV": -2.58, "lower_mark_eV": -4.7, "upper_mark_eV": -0.5}, "Ga 4p": {"electrons_per_atom": 0.8, "centre_eV": null, "lower_mark_eV": null, "upper_mark_eV": -2.4}, "U 6d": {"electrons_per_atom": 2.1, "centre_eV": null, "lower_mark_eV": null, "upper_mark_eV": -2.5}, "U 5f": {"electrons_per_atom": 2.7, "centre_eV": -0.94, "lower_mark_eV": -2.6, "upper_mark_eV": -0.1}, "Cl 3p": {"electrons_per_atom": 5.4, "centre_eV": -2.63, "lower_mark_eV": -3.7, "upper_mark_eV": -1.8}}, "shares_within_0.3_eV_of_the_valence_band_top_percent": {"U 5f": 74, "Cl 3p": 19, "Ga 4s": 5, "the rest": 1}, "shares_within_0.3_eV_of_the_conduction_band_bottom_percent": {"U 5f": 86, "Cl 3p": 12, "the rest": 2}, "shares_of_the_highest_filled_state_percent": {"U 5f": 55, "Cl 3p": 29, "Ga 4s": 13, "U 6d": 1, "the rest": 2}, "shares_of_the_lowest_empty_state_percent": {"U 5f": 87, "Cl 3p": 10, "the rest": 2}, "other_spins_edge_below_the_valence_band_top_eV": 0.53, "other_spins_edge_above_the_conduction_band_bottom_eV": 0.89, "top_and_bottom_have_opposite_spins": false}, "ground_state": {"method": "r²SCAN+U", "program": "dft", "energy_above_hull_meV_per_atom": 118, "magnetic_order": "ferromagnetic", "kind_of_order_is_decided_in_this_method": false}, "notes_on_the_results": {"notes": ["Part of Ga 4p lies far down, among the s bands, which pull its lower mark down to −14.7 eV, and can pull its centre too, which comes out at −4.80 eV, so neither is given as a value.", "Part of U 6d lies far down, among the s bands, which pull its lower mark down to −14.9 eV, and can pull its centre too, which comes out at −5.45 eV, so neither is given as a value.", "The highest energy at which K 3p holds most of the states is −12.66 eV, and the next band begins 7.95 eV above that.", "The remaining notes are on the crystal's structure and ground state.", "The magnetic order is undecided, since the lowest states are too close to rank with confidence. The spins lie 7.4 Å or more apart and hardly couple, so they would be paramagnetic at all but the lowest temperatures.", "The electrons with a U may settle in several states, and this is the lowest that a search found in this cell."]}, "run_times": {"this_property": ["r²SCAN+U single point with density of states (18 atoms, 48 k-points, 405-point k-mesh for the density of states, spin-polarised): 86 s on 16 vCPUs (Intel Xeon)."]}}